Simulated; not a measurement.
{"kind": "a ferroelectric domain wall's energy and its barrier to moving", "material": "HfO₂", "phase": "the polar orthorhombic phase (Pca2₁), with its long axis a, its polar and spacer layers of oxygen stacked along b, and its polar axis c. Its non-polar parent is taken as the cubic fluorite", "condition": "a bulk crystal strained across its polar axis, by −1.5% along a and 0% along b, with c relaxed, as in a film", "wall": "180° wall on (010), with the tetragonal pattern kept and the polar layers in register", "domains": "B is A under the operation (−a,b,−c) about a cation's site of the cubic fluorite. The tetragonal pattern is the oxygen columns' alternating shift along a.", "route": "As the wall moves, each oxygen stays within its own tetrahedron of cations.", "method": "Plane-wave PAW DFT at 0 K, with no applied field and no zero-point energy, in our DFT code, whose builds are named with the runs below. The main method is r²SCAN+rVV10, on whose forces the structures were relaxed. The periodic cell has 132 sites and two walls, and is 55 Å long. Its first two vectors are the single domain's, and its third was free, under that domain's own stress, so that the energies are enthalpies. The two domains were joined at a plane and relaxed, from 1 start. The learned potential PET-MAD then relaxed 15 shaken or shifted copies of one wall, and DFT tried 3 of the other forms that it found. The step is a climbing elastic band of 9 images, on which one wall moves by 5.02 Å to its next like place, everywhere at once. PET-MAD relaxed 4 starting paths, and DFT 1 of them, with steps that the potential proposed. For those starts and steps, a rough term for long-range electric fields was added to the potential. All that was done again in r²SCAN and PBEsol, each from its own relaxed crystal. The values in LDA and HSE06 are single points on the main method's structures, stretched to each one's own lattice, which tend to agree better than separate relaxations would. At this wall the LDA can favour the form halfway through a step, where it usually has no point. So its barriers, which count from a band's ends, can lie far under its highest climbs, as they did by 21 to 69% in three alloys that are rich in Zr. Our DFT code's energies are on a 4×4×1 k-mesh through Γ, where the relaxations had it shifted, at a cutoff of 540 eV (510 in HSE06). Its search for lower electronic states was on for each of those points, which were closed shells, without spin. A real wall moves far more easily, by small nuclei and with the help of heat.", "numerical_checks": "In a few early wurtzites and PbTiO₃, VASP's wall energies and barriers on the same structures lay within 3% of these. In 19 walls a search three times as wide changed no energy by over 0.1%, and lowered no barrier by over 3.4 mJ/m² (7%). In short cells of 17 wurtzites and PbTiO₃ the RPA's wall energies lay 3 to 14% over r²SCAN's, and its barriers within 9%. In AgI, CuI and CuBr its energies were 25 to 290% higher, and its barriers up to 41%. In nine fluorites its energies lay within 3%, but for the Pbca wall's, which were about 10 mJ/m² (35 to 71%) lower, and its barriers were up to 54% higher. In longer cells GaN's values moved by under 1%, and the energy and barrier of PbTiO₃'s 90° wall by 1.5 and 11%.", "series": ["The 180° wall on (010), with the tetragonal pattern kept and the polar layers in register, moving so that each oxygen stays within its own tetrahedron of cations, in bulk HfO₂ that is strained across its polar axis, changing the strain along a"], "lab_check": "No measured wall energy, barrier or binding energy was found for HfO₂ or ZrO₂, so these values are unchecked. Of the first twelve 180° walls calculated in Hf₀.₅Zr₀.₅O₂, the main method's lowest is the one that is locally Pbca, which is the one that has been imaged (PMC8814215). That is a weak test, since earlier calculations agree. A preprint's line scans find more La at two of HfO₂'s walls than in the domains (arXiv:2603.15041), and our mark, set beforehand, was that La paired with a vacancy binds by over 0.05 eV at more than half of the walls. It does so at four of the six that were calculated, one of them by only 0.07 eV, and the other two give no binding, since the vacancy hops. That too is weak, as it tests only a sign, and our rule for telling a hop was settled after those runs.", "wall_energy_mJ_per_m2": {"r²SCAN+rVV10": 445.1, "r²SCAN": 416.1, "PBEsol": 415.6, "LDA": 453.9, "HSE06": 401.1}, "barrier_to_one_step_mJ_per_m2": {"r²SCAN+rVV10": 55.0, "r²SCAN": 61.9, "PBEsol": 47.2, "LDA": 33.7, "HSE06": 48.6}, "agreement": "The methods agree on the sign of the wall's energy, and span 12% of the largest value. The methods agree on the sign of the barrier, and span 46% of the largest value.", "frame": "The wall lies in the xy plane, with the domain A above it and B below, and a step moves it upwards, so that B grows. From the non-polar parent, A's cations are shifted against its anions towards +x, and B's towards −x, and at a 90° wall both towards +z as well. A row is a line of atoms along x.", "in_r²SCAN+rVV10": {"single_domain": {"lattice_Å": {"a": 5.153, "b": 5.018, "c": 5.067}, "tensile_stress_GPa": {"a": -5.9, "b": -1.9, "c": 0.0}, "change_of_polarisation_as_the_wall_passes_by_Berry_phases_µC_per_cm2": 112.6}, "expansion_across_the_wall_pm": 8, "offset_of_A's_cation_lattice_from_B's_along_x_and_y_pm": [3, 0], "rows_across_the_wall": {"columns": "element, height above the wall (Å), shift along x (Å) from the middle of its four cations in the cubic parent", "rows": ["O -7.5 0.563", "O -7.5 0.572", "O -5.0 0.013", "O -5.0 0.012", "O -2.5 0.424", "O -2.5 0.514", "O 0.0 0.000", "O 0.0 0.000", "O 2.5 -0.424", "O 2.5 -0.514", "O 5.0 -0.013", "O 5.0 -0.012", "O 7.5 -0.564", "O 7.5 -0.571"]}, "bonds_and_charges": {"about": "An ion's neighbours are the counter-ions within 1.27 times the mean of its three shortest bonds.", "in_a_domain": {"O": {"least_and_most_Bader_charge": [-1.37, -1.36]}, "Hf": {"ions_by_number_of_neighbours": {"7": 4}, "shortest_mean_longest_bond_Å": [2.026, 2.136, 2.218], "least_and_most_Bader_charge": [2.73, 2.73]}}, "within_2.9_Å_of_the_wall": {"O": {"least_and_most_Bader_charge": [-1.39, -1.34]}, "Hf": {"ions_by_number_of_neighbours": {"7": 4}, "shortest_mean_longest_bond_Å": [2.02, 2.151, 2.35], "least_and_most_Bader_charge": [2.73, 2.74]}}, "the_same_at_the_top_of_the_step": {"Hf": {"ions_by_number_of_neighbours": {"7": 4, "8": 2}, "shortest_mean_longest_bond_Å": [2.005, 2.174, 2.511], "least_and_most_Bader_charge": [2.73, 2.74]}, "O": {"least_and_most_Bader_charge": [-1.38, -1.35]}}}, "step": {"wall's_area_in_the_cell_Å2": 26.1, "images'_energies_meV": [0, 39, 90, 87, 71, 71, 87, 89, 67, 28, 0], "share_of_the_step's_dipole_by_formal_charges": [0.0, 0.12, 0.3, 0.36, 0.45, 0.53, 0.61, 0.7, 0.81, 0.91, 1.0], "furthest_move": "O, by 1.19 Å", "order": "The cell's 2 moving rows go together.", "field_that_would_tilt_every_image_below_the_start_to_first_order_MV_per_cm": 3.6}}, "in_r²SCAN": {"lattice_Å": {"a": 5.168, "b": 5.03, "c": 5.081}, "tensile_stress_GPa": {"a": -5.7, "b": -1.8, "c": 0.0}, "change_of_polarisation_as_the_wall_passes_by_Berry_phases_µC_per_cm2": 109.4}, "in_PBEsol": {"lattice_Å": {"a": 5.15, "b": 5.018, "c": 5.066}, "tensile_stress_GPa": {"a": -5.6, "b": -1.8, "c": 0.0}, "change_of_polarisation_as_the_wall_passes_by_Berry_phases_µC_per_cm2": 113.1}, "band_edges": {"about": "On the k-mesh, with the potentials lined up in the middles of the domains.", "r²SCAN+rVV10": {"gap_of_a_single_domain_eV": 4.984, "gap_of_the_cell_with_walls_eV": 4.887, "shifts_of_its_valence_and_conduction_edges_eV": [0.12, 0.02]}, "HSE06": {"gap_of_a_single_domain_eV": 6.121, "gap_of_the_cell_with_walls_eV": 6.014, "shifts_of_its_valence_and_conduction_edges_eV": [0.13, 0.02]}}, "structure_in_r²SCAN+rVV10": {"about": "The atoms within 5.5 Å of the plane where the domains were joined, in Å.", "cell": [[5.067, 0.0, 0.0], [0.0, 5.153, 0.0], [0.001, 0.001, 55.358]], "atoms": ["O 1.273 1.208 -5.243", "O 3.807 1.369 -5.243", "O 1.272 3.774 -4.858", "O 3.805 3.955 -4.858", "Hf -0.014 2.429 -3.879", "Hf 2.520 0.148 -3.880", "O 1.720 1.829 -2.825", "O 4.253 0.748 -2.825", "O 1.810 4.437 -2.225", "O 4.343 3.293 -2.225", "Hf 0.073 -0.083 -1.211", "Hf 2.607 2.660 -1.211", "O 1.271 1.155 0.002", "O 3.805 1.421 0.002", "O 1.271 3.642 0.002", "O 3.805 4.087 0.002", "Hf -0.064 2.660 1.215", "Hf 2.470 -0.084 1.215", "O 0.822 1.829 2.829", "O 3.356 0.747 2.829", "O 0.732 4.437 2.229", "O 3.266 3.292 2.229", "Hf 0.023 0.148 3.884", "Hf 2.557 2.429 3.884", "O 1.269 1.208 5.249", "O 3.803 1.368 5.248", "O 1.271 3.775 4.863", "O 3.804 3.954 4.863"]}, "run_times": ["r²SCAN+rVV10 relaxation of the unit cell in our DFT code, with starts or steps proposed by the learned potential PET-MAD, and its Berry phases, 2 runs (12 atoms): 73 to 178 s each on 8 vCPUs (AMD EPYC, Intel Xeon).", "r²SCAN+rVV10 relaxations and elastic bands of a clean wall in our DFT code, with starts or steps proposed by the learned potential PET-MAD and a rough term for long-range fields (132 atoms): 4,432 s on 16 vCPUs (AMD EPYC).", "r²SCAN+rVV10 single points in our DFT code, with a search for lower electronic states (132 atoms): 1,061 s on 16 vCPUs (AMD EPYC).", "LDA relaxation of the unit cell in our DFT code, with starts or steps proposed by the learned potential PET-MAD, and its Berry phases, 2 runs (12 atoms): 55 to 106 s each on 8 vCPUs (AMD EPYC, Intel Xeon).", "LDA single points in our DFT code, with a search for lower electronic states (132 atoms): 945 s on 16 vCPUs (Intel Xeon).", "HSE06 relaxation of the unit cell in our DFT code, with starts or steps proposed by the learned potential PET-MAD, 2 runs (12 atoms): 63 to 90 s each on 8 vCPUs (AMD EPYC).", "HSE06 single points in our DFT code, with a search for lower electronic states (132 atoms): 8,244 s on 32 vCPUs (Intel Xeon).", "r²SCAN relaxation of the unit cell in our DFT code, with starts or steps proposed by the learned potential PET-MAD, and its Berry phases, 2 runs (12 atoms): 61 to 764 s each on 8 vCPUs (AMD EPYC, Intel Xeon).", "r²SCAN relaxations and elastic bands of a clean wall in our DFT code, with starts or steps proposed by the learned potential PET-MAD and a rough term for long-range fields (132 atoms): 4,244 s on 16 vCPUs (AMD EPYC).", "r²SCAN single points in our DFT code, with a search for lower electronic states (132 atoms): 895 s on 16 vCPUs (AMD EPYC).", "PBEsol relaxation of the unit cell in our DFT code, with starts or steps proposed by the learned potential PET-MAD, and its Berry phases, 2 runs (12 atoms): 63 to 237 s each on 8 vCPUs (AMD EPYC, Intel Xeon).", "PBEsol relaxations and elastic bands of a clean wall in our DFT code, with starts or steps proposed by the learned potential PET-MAD and a rough term for long-range fields (132 atoms): 6,302 s on 16 vCPUs (AMD EPYC).", "PBEsol single points in our DFT code, with a search for lower electronic states (132 atoms): 565 s on 16 vCPUs (Intel Xeon)."]}